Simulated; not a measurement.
{"formula": "ScTiSbO6", "space_group": "P-31c", "property": "Seebeck coefficient against doping and temperature", "of": {"carriers": "holes"}, "method": {"name": "Boltzmann equation at a constant relaxation time, on r²SCAN's bands with spin–orbit coupling", "program": "The DFT code and BoltzTraP2 26.3.1", "known_error": "In our only tests with gaps over 1 eV in r²SCAN, on three oxides and TiCoSb, whose gaps reach 2.2 eV, it fell short of all 14 measured coefficients, typically by a third. Our checks add no k-points between the lines that a note describes, so a value can occasionally be off by several times what they show, above all where many bands cross near an edge, as in a supercell."}, "notes": ["Each mass is that of one parabolic band with as many holes and the same conductivity or Seebeck coefficient.", "The values without an axis are for grains of all orientations side by side.", "While one sign of carrier conducts, the coefficient depends on how the relaxation time changes with energy, and not on its length. The second set of values has scattering in proportion to the density of states, which in doped crystals missed measurements by more, nearly always falling short, and sometimes had the wrong sign.", "Doping only moves the Fermi level in the static crystal's bands, which is crude at 10²¹ per cm³. Phonon drag and polarons are left out, and whether the crystal can be so doped or so heated isn't calculated.", "The remaining notes are on the crystal's structure and ground state.", "In a wide-gap oxide of Ti, V, Nb, Ta, Mo or W, the gap in r²SCAN is typically 0 to 15% below the measured edge of absorption, by our tests."], "caution": "Some of these results are doubtful; see the notes after them.", "values": {"net_doping_per_cm3": [1e+18, 1e+19, 1e+20, 1e+21], "seebeck_coefficient_microvolt_per_K": {"300 K": [768, 570, 372, 184], "600 K": [845, 647, 448, 252], "900 K": [881, 682, 484, 286]}, "seebeck_coefficient_with_scattering_by_density_of_states_microvolt_per_K": {"300 K": [731, 532, 334, 141], "600 K": [809, 611, 413, 219], "900 K": [860, 661, 463, 268]}, "seebeck_coefficient_by_axis_microvolt_per_K": {"a": {"300 K": [809, 610, 412, 213], "600 K": [861, 662, 464, 264], "900 K": [888, 690, 491, 292]}, "c": {"300 K": [753, 554, 357, 170], "600 K": [837, 638, 440, 246], "900 K": [877, 679, 480, 283]}}, "conductivity_over_relaxation_time_1e18_per_ohm_m_s": {"300 K": [0.0081, 0.081, 0.8, 7.7], "600 K": [0.0067, 0.067, 0.67, 6.5], "900 K": [0.0057, 0.057, 0.56, 5.5]}, "conductivity_over_relaxation_time_by_axis_1e18_per_ohm_m_s": {"a": {"300 K": [0.0034, 0.034, 0.34, 3.7], "600 K": [0.0035, 0.035, 0.35, 3.5], "900 K": [0.0031, 0.031, 0.31, 3.0]}, "c": {"300 K": [0.018, 0.17, 1.7, 16], "600 K": [0.013, 0.13, 1.3, 12], "900 K": [0.011, 0.11, 1.1, 10]}}, "fermi_level_below_the_valence_band_top_eV": {"300 K": [-0.18, -0.12, -0.06, 0.01], "600 K": [-0.4, -0.28, -0.16, -0.04], "900 K": [-0.65, -0.47, -0.29, -0.1]}, "conductivity_mass_in_electron_masses": {"300 K": [3.5, 3.5, 3.5, 3.6], "600 K": [4.2, 4.2, 4.2, 4.4], "900 K": [5.0, 5.0, 5.0, 5.1]}, "seebeck_mass_in_electron_masses": {"300 K": [8.4, 8.4, 8.4, 8.3], "600 K": [7.6, 7.6, 7.6, 7.5], "900 K": [6.7, 6.7, 6.7, 6.6]}, "highest_power_factor_over_relaxation_time_1e10_W_per_m_K2_s": {"300 K": 26, "600 K": 41, "900 K": 45}, "doping_at_that_power_factor_per_cm3": {"300 K": 1e+21, "600 K": 1e+21, "900 K": 1e+21}, "seebeck_coefficient_at_that_power_factor_microvolt_per_K": {"300 K": 184, "600 K": 252, "900 K": 286}, "gap_of_these_bands_eV": 3.19}, "structure": {"cell": {"a": 5.103, "c": 9.12}, "sites": [["Sc", "2b", 0, 0, 0], ["Ti", "2c", "1/3", "2/3", 0.25], ["Sb", "2d", "2/3", "1/3", 0.25], ["O", "12i", 0.0025, 0.3497, 0.1334]], "relaxed_in": "r²SCAN", "starting_structure": "a calculated one from the Alexandria database"}, "ground_state": {"method": "r²SCAN", "program": "dft", "energy_above_hull_meV_per_atom": 58, "magnetic_order": "none"}, "notes_on_the_results": {"notes": ["The bands have a gap of 3.19 eV, against a gap of 3.19 eV without spin–orbit coupling.", "Within 0.3 eV of their top, the valence bands have maxima at Γ (one valley), at Γ (one valley, shared by 2 bands, 0.03 eV lower) and at L (3 valleys, 0.14 eV lower). Valleys with a barrier of under 15 meV between them count as one. Where two bands cross, the interpolation can make the crossing look like a valley.", "The sums count the calculated bands' states within 1.2 eV of the band edges, with BoltzTraP2's limit on the Fermi function's argument (fd._FD_XMAX) set to 60. For the second set, our script finds the mean squared velocity at each energy in bins of 0.005 meV, on up to eight randomly shifted k-meshes.", "BoltzTraP2 interpolated the bands from 394 k-points that symmetry leaves distinct, and misses further points near the edges by about 2 meV. The crystal's lattice planes lie up to 9.1 Å apart, so each k-point near a band edge was put on a line of 16 across the zone, at right angles to those planes. As a check, the sums were repeated with lines of half as many, and with a Fourier series that is smoother from one line to the next, each time with other random shifts. That changes the given tables of Seebeck coefficients and conductivities by 2% or less, with a coefficient's size taken as at least 86 μV/K and at most 500.", "The highest power factor is sought among the dopings of 10¹⁷ to 10²¹ per cm³ that give the coefficient the carriers' own sign, and leave the Fermi level within 0.5 eV of the gap. At 300, 600 and 900 K it is still rising at one of those limits."]}, "run_times": {"this_property": ["r²SCAN+SOC single point with band energies, 3 runs (18 atoms, 48 k-points): from 12 s (bands at 6 k-points) to 63 s (bands at 165 k-points) on 16 vCPUs (Intel Xeon), summing to 90 s.", "r²SCAN+SOC single point with band energies (18 atoms, 48 k-points, bands at 234 k-points): 55 s on 16 vCPUs (Intel Xeon).", "BoltzTraP2, band interpolation and Boltzmann transport, 3 runs (18 atoms, 16 bands): from 40 s (210 irreducible k-points) to 48 s (394 irreducible k-points) on 4 vCPUs (Intel Xeon), summing to 2.2 min.", "BoltzTraP2, band interpolation and search for valleys (18 atoms, 16 bands, 166 irreducible k-points): 2 s on 4 vCPUs (AMD EPYC).", "Together these used 48 vCPU-minutes."]}}